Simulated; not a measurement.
{"step": "cyclo[C(CH2CH3)(SiI)CHCHCHCH]* → cyclo[C(CH2CH3)(Si)CHCHCHCH]* + I*", "face": "IrSi(011)", "about": "Part of a network of reactions for the thermal atomic layer deposition of IrSi on itself. The slab was cut from the crystal at rev-vdW-DF2's lattice (a = 5.556, b = 3.295, c = 6.265 Å), and is 7.4 Å thick, with its lowest 50% of atoms held and Si outermost. In rev-vdW-DF2 it had the lowest surface energy, by only 1 to 3%, of 38 endings of 9 low-index faces that aren't polar, each in its smallest cell, at chemical potentials midway between those of the film's equilibria with its two neighbouring solids. In rev-vdW-DF2's tests of this slab with Cl, CO and an adatom, a finer k-mesh than the energies' moved an energy of adsorption by up to 0.03 eV (1.6%), and more held layers by 0.07 eV (4.1%), where the percentages are of those energies' mean size.", "method": "Plane-wave PAW DFT in our DFT code. rev-vdW-DF2 made the structures and vibrations, from starts that learned potentials proposed, and r²SCAN+rVV10, optB88-vdW and RPBE are single points on those structures. optB88-vdW is close kin to rev-vdW-DF2, so their agreement shows little, and RPBE has no dispersion, so it binds large fragments too weakly. A star marks what is adsorbed. Each fragment is alone in its cell on a clean face, where a film that grows is crowded and rough. Energies are electronic, with no zero-point energy unless they say so. The slab is Ir48Si48, with its lowest 48 atoms held, in a cell of 1.57 nm² by 25 Å, with a dipole correction. Its k-mesh is 2×2 shifted for structures and 2×2 shifted for energies, which are extrapolated from a Gaussian smearing of 0.2 eV. Each energy had a search for lower electronic states. rev-vdW-DF2's also tested for a magnet, and the other methods have spin only where it found one. Wavenumbers are with the slab held still, so by the reduced mass the stretch of a bond to one of its atoms is too low, by up to about half where that atom is much the lighter. Reactants and products are each at their lowest found, and apart, from runs that aren't among those timed here. Atoms count as bonded within 1.22 times the sum of their covalent radii plus 0.1 Å, and hollows of different stacking aren't told apart.", "search": "The learned potential PET-MAD began 18 scans and 40 guesses with the bonds half made, and refined the lowest, which it also tried at 24 other places. Another learned potential climbed from 32 copies of the lowest tops. DFT tried 3 of the lowest paths, and a lower one may exist. Moves between sites and conformers are taken to be faster than the step. One calculator jumped between all these structures, which is the likely cause of any warning on its trajectory's energy.", "known_errors": ["Against 15 barriers of small molecules on Ru, Rh, Ir and NiAl, derived from measurements (three are those of functionals that match molecular beams, one of them RPBE), the mean absolute error was 0.41 eV (46% of the mean size) in rev-vdW-DF2, 0.50 (55%) in r²SCAN+rVV10, 0.35 (39%) in optB88-vdW and 0.16 (18%) in RPBE. On average rev-vdW-DF2 put the 7 from the gas 0.56 eV (77%) too low, the 5 splittings on the surface 0.29 eV (31%) too low and the 3 recombinations 0.28 eV (22%) too high. In rev-vdW-DF2, 29 differences between them of over 0.2 eV (0.87 on average) were 58% off, and 86% had the right sign. So rev-vdW-DF2 missed our pass mark (0.2 eV and 25%, with differences under 50% off and 85% right in sign). RPBE met it. Trends between faces are barely tested. No measured case had a halogen, a precursor or a large ligand, or was on Mo or a silicide.", "A random 162 steps were searched again on PET-MAD alone, about three times as hard and from another seed. In rev-vdW-DF2 its top was over 0.1 eV lower (about 14% of a typical barrier) in 24, and that much higher in 11. Only 10 of the lower ones were converged saddles that lead to the products, and those were at most 0.5 eV lower.", "As a test of the program alone, VASP made r²SCAN+rVV10 single points on the same structures for 1099 steps of smaller fragments without spin. Its barriers differed from our DFT code's by a mean 0.004 eV (0.6% of their mean size), and by at most 0.03."], "outcome": "The top is a saddle that was converged on DFT's forces, with a negative curvature along its mode. DFT relaxations from its two sides gave the structures before and after it. Those could stop at 0.05 eV/Å, so either may be a shelf and no true minimum.", "top_above_the_reactants_eV": {"rev-vdW-DF2": 0.19, "r²SCAN+rVV10": 0.2, "optB88-vdW": 0.13, "RPBE": -0.12, "range": "0.32 eV, 200% of their mean size (0.07 eV without RPBE)"}, "reaction_energy_eV": {"rev-vdW-DF2": 0.16, "r²SCAN+rVV10": 0.19, "optB88-vdW": 0.07, "RPBE": -0.34, "range": "0.53 eV, 279% of their mean size (0.12 eV without RPBE)", "signs": "differ, but only by RPBE's"}, "rates": {"about": "By transition-state theory, at kT/h over the highest in free energy of the top and the two sides, with no tunnelling, diffusion or count of equivalent paths. Where two fragments meet, a constant is per site, and is to be multiplied by both coverages. The adsorbate's atoms vibrate harmonically on a rigid slab, with imaginary modes and those under 50 cm⁻¹ raised to that, which understates the entropy of what is loosely bound.", "°C": [200, 300, 400], "forward": {"rev-vdW-DF2_zero_point_change_to_the_top_eV": 0.0, "rev-vdW-DF2_prefactor_over_the_top_at_300_°C_per_s": "1.9e+12", "log10_rate_constant_per_s": {"rev-vdW-DF2": [10.3, 10.6, 10.9], "r²SCAN+rVV10": [10.2, 10.5, 10.8], "optB88-vdW": [10.8, 11.1, 11.3], "RPBE": [13.0, 13.1, 13.1], "range": [2.8, 2.6, 2.3], "range_without_RPBE": [0.6, 0.6, 0.5]}}, "backward": {"rev-vdW-DF2_zero_point_change_to_the_top_eV": 0.0, "rev-vdW-DF2_prefactor_over_the_top_at_300_°C_per_s": "9.1e+11", "log10_rate_constant_per_s": {"rev-vdW-DF2": [11.6, 11.7, 11.7], "r²SCAN+rVV10": [11.8, 11.9, 11.9], "optB88-vdW": [11.2, 11.3, 11.4], "RPBE": [9.0, 9.8, 10.3], "range": [2.8, 2.1, 1.6], "range_without_RPBE": [0.6, 0.6, 0.5]}}}, "in_rev-vdW-DF2": {"apart": {"cyclo[C(CH2CH3)(SiI)CHCHCHCH]*": "Si to 2 Ir; I to 1 Ir; C to 1 Si (×2); C to 1 Ir", "cyclo[C(CH2CH3)(Si)CHCHCHCH]*": "Si to 3 Ir and 2 Si; C to 1 Si (×2)", "I*": "I to 1 Si"}, "along_the_path": {"before": {"eV_against_the_top_on_the_structures_mesh": -0.03, "parting_Si9–I10_Å": 2.79, "bonded": "Si to 2 Ir and 1 Si; I to 1 Si; C to 1 Si (×2)"}, "top": {"eV_against_the_top_on_the_structures_mesh": 0.0, "parting_Si9–I10_Å": 3.08, "bonded": "Si to 3 Ir and 2 Si; I to 1 Si; C to 1 Si (×2)"}, "after": {"eV_against_the_top_on_the_structures_mesh": -0.03, "parting_Si9–I10_Å": 3.79, "bonded": "Si to 3 Ir and 2 Si; I to 1 Si; C to 1 Si (×2)"}}, "at_the_top": {"bonds_to_the_slab_Å": {"Si9–Ir(s)": [2.34, 2.5, 2.88], "Si9–Si(s)": [2.72, 2.85], "I10–Si(s)": [2.6], "C11–Si(s)": [1.97], "C17–Si(s)": [1.94]}, "own_bonds_Å": {"C1–C5": 1.53, "C5–C8": 1.54, "C8–Si9": 1.99, "Si9–I10": 3.08, "C8–C11": 1.57, "C11–C13": 1.5, "C13–C15": 1.36, "C8–C17": 1.57, "C15–C17": 1.5}, "bader_charge_e": -0.71, "bader_charges_e": {"C1": 0.02, "C5": 0.05, "C8": -0.52, "Si9": 1.27, "I10": -0.39, "C11": -0.56, "C13": -0.07, "C15": -0.06, "C17": -0.6}, "work_function_eV": {"clean": 4.95, "with_it": 4.57}, "d_band_centre_of_the_bonded_atoms_when_clean_eV": -2.12, "largest_move_of_a_slab_atom_Å": 0.25, "wavenumbers_cm-1": "28 35 90 92 115 130 140 188 191 210 255 260 290 326 378 410 467 609 664 704 731 754 767 828 893 904 915 961 968 1019 1038 1056 1076 1086 1093 1178 1224 1256 1297 1309 1366 1430 1441 1457 1521 2913 2943 2946 2969 2988 3004 3012 3082 3102", "structure_Å": "C1 0.00 0.00 4.35; H2 0.76 0.34 3.62; H3 0.53 -0.28 5.27; H4 -0.64 0.86 4.59; C5 -0.82 -1.18 3.82; H6 -0.25 -2.12 3.92; H7 -1.72 -1.30 4.45; C8 -1.28 -1.06 2.35; Si9 0.15 -1.06 0.97; I10 2.56 -1.96 2.65; C11 -2.42 -2.11 2.08; H12 -2.32 -3.00 2.72; C13 -3.67 -1.31 2.29; H14 -4.66 -1.76 2.37; C15 -3.43 0.02 2.22; H16 -4.19 0.80 2.27; C17 -1.97 0.32 2.06; H18 -1.58 1.12 2.70; Si(s) 1.39 -1.11 -1.60; Ir(s) -0.99 -1.50 -1.03; Ir(s) 1.10 -3.31 -0.57; Ir(s) 0.68 0.95 -0.42; Si(s) -1.69 0.80 0.20; Si(s) 3.12 -2.20 0.12; Si(s) -2.76 -2.61 0.21"}}, "notes": ["In RPBE the top lies below the reactants or the products, so the barrier is only the rise to the higher of those."], "doubts": ["Some of these results are doubtful; see the notes after them."], "notes_on_the_results": {"doubts": ["On a rigid slab the saddle has no imaginary mode, so its lowest one is left out of the rates."]}, "run_times": ["a search for a fragment's poses with the learned potential PET-MAD (114 atoms): 723 s on 16 vCPUs (AMD EPYC).", "a search for a step's saddles with the learned potential PET-MAD (114 atoms): 914 s on 16 vCPUs (AMD EPYC).", "rev-vdW-DF2 search for a saddle and its ends in our DFT code, with the learned potential PET-MAD choosing the steps, 2 runs (114 atoms): 494 to 707 s each on 16 vCPUs (AMD EPYC).", "rev-vdW-DF2 relaxation of a slab in our DFT code (96 atoms): 55 s on 16 vCPUs (AMD EPYC).", "rev-vdW-DF2 single point on a slab in our DFT code, with a search for lower electronic states, 3 runs (96 to 114 atoms): 29 to 588 s each on 16 vCPUs (AMD EPYC, Intel Xeon).", "r²SCAN+rVV10 single point on a slab in our DFT code, with a search for lower electronic states, 2 runs (96 to 114 atoms): 116 to 172 s each on 16 vCPUs (AMD EPYC).", "optB88-vdW single point on a slab in our DFT code, with a search for lower electronic states, 2 runs (96 to 114 atoms): 31 to 54 s each on 16 vCPUs (AMD EPYC).", "RPBE single point on a slab in our DFT code, with a search for lower electronic states, 2 runs (96 to 114 atoms): 21 to 41 s each on 16 vCPUs (AMD EPYC, Intel Xeon).", "searches for saddles and their ends with a learned potential, and not DFT (114 atoms): 26 s on one shared H100.", "rev-vdW-DF2 force constants of an adsorbate by finite differences in our DFT code, 3 runs (114 atoms): 854 to 1,330 s each on 16 vCPUs (AMD EPYC)."]}